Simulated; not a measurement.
{"material": "amorphous Si₅₃Ge₃₂Ca₁₅ oxide", "family": "silicate glasses and oxynitrides", "design": {"base": "Si", "second": "Ge", "second_percent": 32, "third": "Ca", "third_percent": 15, "fourth": null, "fourth_percent": 0, "nitrogen": 0}, "nominal_atomic_percent": {"Ca": 5.26, "Ge": 11.23, "O": 64.91, "Si": 18.6}, "method": "One cell of this glass, which learned potentials quenched from the melt and DFT then relaxed. One cell's values scatter about the glass's. Springs kept the hot anions from pairing. So fast a quench leaves more disorder than a real glass has, and the composition may really crystallise or unmix. VASP then calculated the cells in r²SCAN+rVV10 at one k-point, without spin. A cell counts as relaxed if no force is over 0.15 eV/Å. A learned potential proposes how the ions follow a strain or a field, and directions in which it slides are pinned. That can leave one cell's modulus a fifth too high. The moduli are Voigt's averages, an upper bound. Neighbours are counted within 1.32 times the cation's usual distance to its three nearest anions, and their means are over the cations. The mean bond length averages each kind of bond's median. The formation energy is from the elements' crystals and molecules, whose runs had their own cutoff and k-meshes, with no correction. The electrons' responses are plain r²SCAN's. The spectrum is of independent electrons on a finer mesh, with the empty bands raised by HSE06's shift. Tauc's line is fitted where α is 30,000 to 200,000 per cm, and no gap is given where it ends well below the cells' lowest transitions. The index is at 633 nm, from ε∞ in a finite field, with that spectrum's dispersion.", "check_against_measurements": {"summary": "Against measurements on dense films and bulk glasses of oxides and oxynitrides, this method's mean error, and its root-mean-square error in a change, were: density 1% low and 5% (45 cases); Young's modulus 18% low and 21% (29 cases); index 1% high and 3% (34 cases); dielectric constant κ 3% low and 37% (76 cases); Tauc gap 13% low and 23% (31 cases, and 1 with no value). Over amorphous materials of all sorts, they were 1% high and 2% for 50 bond lengths, and 1% high and 13% for 53 coordination numbers. No formation energy or thermal conductivity was compared.", "properties": {"density": {"bar": "met", "least_change_taken_as_resolved": "12%"}, "Young's modulus": {"bar": "missed, with an error in a change of 21% (23% among films), against a bar of 11% and 64% for predicting no change", "least_change_taken_as_resolved": "26%"}, "refractive index": {"bar": "missed, with an error in a change of 4.1% among films, against a bar of 3.5% and 19% for predicting no change", "least_change_taken_as_resolved": "7%"}, "dielectric constant κ": {"bar": "missed, with an error in a change of 37% (45% among films), against a bar of 15% and 90% for predicting no change", "least_change_taken_as_resolved": "57%"}, "Tauc gap": {"bar": "missed, with an error in a change of 23%, against a bar of 9% and 39% for predicting no change", "least_change_taken_as_resolved": "26%"}, "mean bond length": {"bar": "missed, with an error in a change of 2.7% among films, against a bar of 2% and 22% for predicting no change", "least_change_taken_as_resolved": "4%"}, "mean coordination number": {"bar": "missed, with an error in a change of 13% (15% among films), against a bar of 10% and 69% for predicting no change", "least_change_taken_as_resolved": "17%"}}}, "atoms_in_the_cell": {"Ca": 5, "Ge": 11, "O": 65, "Si": 19}, "density_g_per_cm3": 2.831, "youngs_modulus_gpa": 59.533, "mean_coordination": 4.286, "mean_bond_length_angstrom": 1.809, "formation_energy_ev_per_atom": -2.619, "static_dielectric_constant": 5.141, "refractive_index": 1.554, "tauc_gap_ev": 5.59, "bulk_modulus_gpa": 36.55, "shear_modulus_gpa": 24.229, "electronic_dielectric_constant": 2.379, "hse06_gap_between_levels_at_gamma_ev": 4.719, "failures": [], "structure_from_the_learned_potential": {"cubic_cell_side_angstrom": 11.541, "positions_angstrom": {"Ca": [[6.791, 1.207, 6.987], [5.737, 10.736, 9.536], [0.289, 10.166, 9.211], [3.667, 11.208, 6.636], [5.022, 3.144, 4.996]], "Ge": [[1.702, 7.019, 0.39], [9.388, 0.391, 9.133], [4.794, 6.247, 0.928], [0.391, 0.943, 5.096], [8.935, 10.297, 0.249], [0.321, 9.569, 1.398], [0.558, 9.366, 5.724], [2.102, 6.588, 8.971], [3.351, 7.658, 6.314], [0.11, 2.16, 10.145], [1.436, 2.938, 7.332]], "O": [[10.242, 0.764, 4.745], [1.138, 5.403, 0.586], [7.486, 2.479, 5.316], [3.522, 10.913, 10.559], [5.196, 3.03, 7.201], [3.054, 3.854, 4.387], [10.464, 6.629, 6.171], [0.408, 2.369, 6.061], [10.417, 9.732, 5.084], [10.64, 0.04, 8.022], [7.695, 0.401, 8.942], [0.575, 3.19, 8.816], [8.107, 5.371, 9.313], [6.656, 6.16, 4.673], [5.039, 7.855, 6.008], [10.117, 9.63, 1.35], [1.097, 10.355, 2.745], [6.621, 3.898, 3.371], [2.13, 4.433, 6.815], [5.223, 5.947, 2.562], [1.251, 0.803, 10.246], [5.9, 10.335, 7.13], [7.473, 9.391, 11.304], [8.136, 0.138, 0.913], [5.437, 5.31, 9.237], [9.938, 7.191, 8.778], [0.703, 6.242, 8.026], [9.191, 4.106, 3.857], [0.06, 8.722, 7.379], [9.81, 10.555, 10.315], [8.091, 10.94, 5.83], [9.953, 1.79, 10.077], [10.26, 6.506, 3.545], [6.129, 7.233, 0.406], [0.674, 7.879, 1.482], [1.483, 7.622, 10.275], [8.741, 7.111, 11.129], [6.75, 7.611, 9.461], [7.465, 8.428, 5.835], [1.101, 11.083, 5.926], [7.98, 5.905, 2.383], [2.338, 0.589, 1.21], [8.275, 1.926, 2.785], [8.59, 10.871, 3.354], [4.909, 0.865, 5.102], [6.162, 0.366, 2.706], [0.688, 7.92, 4.708], [6.799, 6.23, 7.196], [1.094, 10.191, 11.483], [3.649, 11.089, 3.249], [0.717, 5.269, 4.691], [3.003, 6.327, 5.305], [10.539, 5.26, 10.52], [2.504, 9.166, 6.117], [2.772, 1.822, 7.571], [3.367, 7.229, 0.841], [3.328, 7.403, 8.068], [0.186, 3.11, 0.06], [1.499, 1.148, 3.734], [4.853, 0.762, 8.371], [10.249, 4.79, 1.522], [5.851, 10.066, 4.502], [4.613, 4.735, 0.086], [4.098, 3.016, 9.648], [2.815, 5.25, 9.786]], "Si": [[7.276, 7.808, 11.001], [2.185, 0.06, 2.742], [9.379, 10.921, 4.788], [11.316, 6.577, 4.759], [11.28, 4.637, 0.303], [6.746, 6.102, 8.776], [11.015, 7.188, 7.571], [5.142, 11.396, 3.872], [6.774, 9.908, 5.864], [6.634, 5.518, 3.206], [9.371, 6.186, 9.936], [4.271, 2.237, 8.214], [7.964, 3.033, 3.93], [9.454, 5.321, 2.815], [6.48, 7.148, 5.917], [2.229, 4.89, 5.215], [2.229, 11.44, 11.271], [4.262, 4.561, 10.045], [7.778, 0.433, 2.475]]}}, "structure_relaxed_by_dft": {"cubic_cell_side_angstrom": 11.471, "positions_angstrom": {"Ca": [[6.754, 1.216, 6.973], [5.716, 10.637, 9.506], [0.317, 10.021, 9.18], [3.631, 11.14, 6.641], [4.987, 3.141, 4.984]], "Ge": [[1.668, 6.989, 0.366], [9.365, 0.341, 9.05], [4.726, 6.239, 0.948], [0.386, 0.983, 5.058], [8.868, 10.237, 0.247], [0.297, 9.504, 1.432], [0.58, 9.332, 5.662], [2.048, 6.526, 8.877], [3.338, 7.601, 6.225], [0.141, 2.128, 10.082], [1.447, 2.961, 7.282]], "O": [[10.159, 0.81, 4.718], [1.17, 5.354, 0.607], [7.432, 2.465, 5.283], [3.511, 10.772, 10.474], [5.172, 3.047, 7.194], [3.017, 3.791, 4.327], [10.352, 6.614, 6.087], [0.397, 2.419, 6.016], [10.368, 9.701, 5.036], [10.621, 11.446, 7.944], [7.665, 0.357, 8.89], [0.608, 3.199, 8.781], [8.069, 5.297, 9.284], [6.684, 6.125, 4.639], [5.034, 7.791, 5.962], [10.022, 9.584, 1.39], [1.082, 10.295, 2.773], [6.555, 3.88, 3.336], [2.175, 4.446, 6.76], [5.15, 5.958, 2.591], [1.281, 0.771, 10.165], [5.848, 10.247, 7.124], [7.401, 9.339, 11.233], [8.058, 0.162, 0.88], [5.391, 5.255, 9.223], [9.858, 7.155, 8.715], [0.652, 6.153, 7.932], [9.116, 4.131, 3.853], [0.09, 8.657, 7.317], [9.769, 10.441, 10.25], [8.041, 10.891, 5.822], [9.917, 1.74, 10.005], [10.19, 6.51, 3.463], [6.092, 7.172, 0.418], [0.627, 7.808, 1.484], [1.409, 7.581, 10.172], [8.709, 7.073, 11.076], [6.717, 7.541, 9.4], [7.459, 8.371, 5.854], [1.126, 11.056, 5.868], [7.907, 5.867, 2.306], [2.352, 0.568, 1.2], [8.233, 1.954, 2.74], [8.516, 10.832, 3.332], [4.888, 0.862, 5.12], [6.103, 0.4, 2.696], [0.695, 7.883, 4.644], [6.754, 6.131, 7.157], [1.087, 10.103, 11.439], [3.617, 11.017, 3.273], [0.692, 5.237, 4.653], [3.007, 6.292, 5.177], [10.523, 5.228, 10.454], [2.506, 9.124, 6.042], [2.764, 1.815, 7.515], [3.337, 7.266, 0.787], [3.282, 7.341, 7.981], [0.213, 3.055, 0.083], [1.467, 1.196, 3.676], [4.844, 0.762, 8.352], [10.186, 4.729, 1.507], [5.839, 9.999, 4.486], [4.541, 4.703, 0.145], [4.034, 2.981, 9.635], [2.772, 5.233, 9.754]], "Si": [[7.234, 7.75, 10.942], [2.17, 0.072, 2.737], [9.314, 10.882, 4.762], [11.231, 6.558, 4.69], [11.244, 4.587, 0.311], [6.705, 6.022, 8.74], [10.919, 7.145, 7.492], [5.113, 11.33, 3.876], [6.74, 9.839, 5.864], [6.581, 5.501, 3.17], [9.332, 6.137, 9.885], [4.247, 2.229, 8.195], [7.909, 3.038, 3.904], [9.383, 5.309, 2.766], [6.477, 7.086, 5.896], [2.214, 4.861, 5.139], [2.234, 11.334, 11.201], [4.205, 4.526, 10.032], [7.717, 0.464, 2.445]]}}, "run_times": ["melt and quench on the learned potential PET-MAD-S 1.6 (with VASP's single points, to correct its pressure), 6 runs (97 to 100 atoms): 8,166 to 10,441 s each on 4 vCPUs (AMD EPYC).", "r²SCAN+rVV10 relaxation in VASP, 6 runs (97 to 100 atoms): 535 to 1,759 s each on 16 vCPUs (AMD EPYC, Intel Xeon).", "r²SCAN response to a field in VASP, 4 runs (97 to 100 atoms): 1,802 to 2,793 s each on 16 vCPUs (AMD EPYC).", "r²SCAN response to a field in VASP (again, by damped steps, as the Born charges had missed their sum rule), 2 runs (99 to 100 atoms): 3,306 to 3,796 s each on 16 vCPUs (AMD EPYC).", "r²SCAN+rVV10 force constants in VASP, 4 runs (97 to 100 atoms): 940 to 1,570 s each on 16 vCPUs (AMD EPYC).", "r²SCAN+rVV10 elastic constants in VASP, 6 runs (97 to 100 atoms): 1,872 to 2,689 s each on 16 vCPUs (AMD EPYC, Intel Xeon).", "HSE06 levels in VASP, 4 runs (97 to 100 atoms): 235 to 326 s each on 16 vCPUs (AMD EPYC, Intel Xeon).", "r²SCAN optical spectrum in VASP, 4 runs (97 to 100 atoms): 864 to 1,017 s each on 16 vCPUs (AMD EPYC)."]}